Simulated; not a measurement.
{"formula": "ScNi6As4", "space_group": "P-6m2", "property": "relaxed structure and formation energy", "method": {"name": "r²SCAN", "program": "dft", "known_error": "On compounds other than oxides and halides in our tests, it missed measured formation enthalpies by 0.06 eV per atom and volumes by 1.6% on average. Its competing phases and elements may have used any of our builds. Put on one zero, their energies agreed within 0.13 meV per atom in nine of ten, but about one magnetic run in fifty ended in another state."}, "notes": ["A learned potential took the relaxation's first steps, and DFT finished it. No distortion of lower symmetry was looked for, except any that an order of spins or orbitals brings, so the crystal may be unstable against one.", "The hull is built from a list of measured and predicted phases of these elements, in the same method. Most of those were relaxed by a learned potential and then loosely by DFT, which in a few left the potential's cell as it was.", "In our tests the cohesive energies of 22 transition metals missed by 0.4 eV per atom on average, and a compound carries its elements' errors in proportion.", "The states at the Fermi level are averaged over about 0.1 eV.", "A label such as Ni1 counts that element's sites, in the structure's order.", "The formation energy is relative to hcp Sc (ferromagnetic in r²SCAN, unlike the real metal; the moments lower that metal by about 40 meV per Sc atom), ferromagnetic fcc Ni and black As (not its usual form).", "Our list of phases has no other structure of this formula, so none was compared."], "structure": {"cell": {"a": 6.825, "c": 3.627}, "sites": [["Sc", "1a", 0, 0, 0], ["Ni", "3j", 0.5382, 0.4618, 0], ["Ni", "3k", 0.2014, 0.7986, 0.5], ["As", "1c", "1/3", "2/3", 0], ["As", "3k", 0.8167, 0.1833, 0.5]], "relaxed_in": "r²SCAN", "before_relaxation": {"source": "a calculated one from the Alexandria database", "space_group": "P-6m2", "cell": {"a": 6.876, "c": 3.671}, "sites": [["Sc", "1a", 0, 0, 0], ["Ni", "3j", 0.5376, 0.4624, 0], ["Ni", "3k", 0.2016, 0.7984, 0.5], ["As", "1c", "1/3", "2/3", 0], ["As", "3k", 0.816, 0.184, 0.5]]}}, "values": {"formation_energy_eV_per_atom": -0.461, "energy_above_hull_meV_per_atom": 53, "cohesive_energy_eV_per_atom": 4.41, "band_gap_eV": 0.0, "states_at_fermi_level_per_eV_per_atom": 0.46, "unenhanced_sommerfeld_coefficient_mJ_per_K2_per_mol_of_atoms": 1.1, "density_g_per_cm3": 7.91, "volume_Å3_per_atom": 13.3, "magnetic_order": "none", "dimensions_of_bonding": 3, "is_polar": false, "nearest_neighbours_Å": {"Ni–As": 2.28, "Sc–As": 2.83}, "neighbours": {"Sc": "6 As at 2.83 Å, 6 Ni at 2.99 Å and 2 Sc at 3.63 Å [ScAs₆ trigonal prism; 6 more Ni at 3.44 Å]", "Ni1": "5 As (1 at 2.42 and 4 at 2.46 Å) and 6 Ni (2 at 2.63 and 4 at 2.79 Å)", "Ni2": "4 As (2 at 2.28 and 2 at 2.39 Å), 6 Ni (2 at 2.70 and 4 at 2.79 Å) and 2 Sc at 2.99 Å [NiAs₄ tetrahedron, angles 99 to 112°]", "As1": "9 Ni (6 at 2.39 and 3 at 2.42 Å)", "As2": "6 Ni (2 at 2.28 and 4 at 2.46 Å) and 2 Sc at 2.83 Å"}, "lowest_mixture_of_other_formulas": [{"formula": "Sc2Ni12As7", "space_group": "P-6", "share_of_atoms": 0.698, "formation_energy_eV_per_atom": -0.513, "structure_is_by_analogy": true}, {"formula": "Ni11As8", "space_group": "P4_12_12", "share_of_atoms": 0.253, "formation_energy_eV_per_atom": -0.309, "structure_is_from": "the Materials Project"}, {"formula": "ScAs", "space_group": "Fm-3m", "share_of_atoms": 0.049, "formation_energy_eV_per_atom": -1.593, "structure_is_from": "the Materials Project"}], "energy_above_that_mixture_meV_per_atom": 53}, "notes_on_the_results": {"notes": ["Through its 6 As, Sc shares faces with 2 Sc, edges with 12 Ni, and corners with 12 Ni. Through its 5 As, Ni1 shares edges with 2 Sc and 8 Ni, and corners with 4 Sc and 12 Ni (Ni–As–Ni 120 to 131°). Through its 4 As, Ni2 shares edges with 2 Sc and 6 Ni, and corners with 14 Ni (Ni–As–Ni 99 to 142°).", "The relaxed crystal is itself among the listed phases, one from Alexandria.", "No lower state came from starting with parallel spins."]}, "run_times": {"relaxation_and_ground_state": ["The learned potential PET-OMat, first guess at the structure, which DFT may not use (11 atoms): 12 s on 4 vCPUs (AMD EPYC).", "r²SCAN single point, 5 runs (11 atoms): from 10 s (250 k-points, light settings) to 27 s (896 k-points) on 4 vCPUs (AMD EPYC), summing to 87 s.", "r²SCAN relaxation (11 atoms, 360 k-points, 5 steps): 12 s on 16 vCPUs (AMD EPYC).", "r²SCAN single point with band energies (11 atoms, 396 k-points, bands at 148 k-points): 12 s on 16 vCPUs (AMD EPYC).", "Together these used 13 vCPU-minutes."]}}